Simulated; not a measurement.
{"formula": "Ba3Zn5In2O11", "space_group": "F-43m", "property": "surface energy and band edges", "of": {"face": "(1 1 0)", "terminations": ["Ba2Zn4In2O8, with Zn3InO6 at 1.57 Å beneath it as cut", "Zn3InO6, with O at 0.16 Å beneath it as cut"]}, "method": {"name": "r²SCAN on a slab", "program": "dft"}, "notes": ["The slab's two sides differ, so its energy and stress are their means, and any pair of numbers is in the order of the terminations.", "The slab is bare and stoichiometric. A learned potential (PET-OMat) chose its cut.", "The remaining notes are on the crystal's structure and ground state.", "The gap of an oxide of Zn, Cd, In or tetravalent Sn in r²SCAN is often half the real one."], "caution": "Some of these results are doubtful; see the notes after them.", "values": {"mean_surface_energy_J_per_m2": null, "ionisation_energy_eV": null, "electron_affinity_eV": null}, "structure": {"cell": {"a": 13.357}, "sites": [["Ba", "24f", 0.2061, 0, 0], ["Zn", "16e", 0.4169, 0.4169, 0.4169], ["Zn", "24g", 0.0818, 0.25, 0.25], ["In", "16e", 0.6651, 0.6651, 0.6651], ["O", "4a", 0, 0, 0], ["O", "4b", 0.5, 0.5, 0.5], ["O", "16e", 0.1584, 0.1584, 0.1584], ["O", "16e", 0.8315, 0.8315, 0.8315], ["O", "48h", 0.1656, 0.1656, 0.5024]], "relaxed_in": "r²SCAN", "starting_structure": "a measured one from the Crystallography Open Database", "slab": {"atoms": 210, "thickness_A": 23.6, "surface_cell": {"a": 9.44, "b": 13.36, "gamma": 90.0}}}, "ground_state": {"method": "r²SCAN", "program": "dft", "energy_above_hull_meV_per_atom": 0, "magnetic_order": "none"}, "notes_on_the_results": {"notes": ["As cut, the slab has an electric field inside, from a polar cut or from charge that passes between its sides, and it wasn't relaxed. Another termination of this face needn't have one. Such a field tilts a slab's levels, and makes its energy depend on its thickness. So its figures are unreliable, and none is given as a value.", "The cut breaks 11.1 Ba–O (2.75 to 3.22 Å), 5.5 Zn–O (1.92 to 2.01 Å) and 4.8 In–O (2.17 to 2.22 Å) bonds per nm², for the two new faces together."], "on_the_method": {"known_error": "None applies, since it gives no value."}}, "run_times": {"this_property": ["The learned potential PET-OMat, first guess at the structure, which DFT may not use (42 atoms): 16 s on 4 vCPUs (Intel Xeon).", "The learned potential PET-OMat, screening and relaxations of candidate slabs, 5 runs: from 2.6 min (at most 128 atoms, 1 face) to 7.8 min (at most 200 atoms, 4 faces) on 16 vCPUs (AMD EPYC), summing to 22 min.", "r²SCAN single point, 19 runs: from 30 s (84 atoms, 4 k-points, cell with vacuum) to 15 min (210 atoms, 30 k-points, cell with vacuum) on 16 vCPUs, summing to 75 min.", "r²SCAN single point, 4 runs (42 atoms): from 63 s to 75 s (both of those: 36 k-points) on 4 vCPUs (AMD EPYC), summing to 4.4 min.", "r²SCAN single point (210 atoms, 36 k-points, cell with vacuum): 14 min on 32 vCPUs (AMD EPYC).", "r²SCAN relaxation in a fixed cell, 4 runs (4 k-points, cell with vacuum): from 89 s (84 atoms, 8 steps) to 3.0 min (210 atoms, 7 steps) on 16 vCPUs (AMD EPYC), summing to 8.2 min.", "r²SCAN single point with band energies, 2 runs (cell with vacuum): 4.0 min (126 atoms, 9 k-points, bands at 14 k-points) and 8.3 min (210 atoms, 6 k-points, bands at 12 k-points) on 16 vCPUs (AMD EPYC).", "r²SCAN single point with band energies (42 atoms, 16 k-points, bands at 1 k-point): 19 s on 4 vCPUs (AMD EPYC).", "HSE06 single point with band energies (42 atoms, 16 k-points, bands at 1 k-point): 55 s on 16 vCPUs (AMD EPYC).", "HSE06 single point, 2 runs (cell with vacuum): 3.1 min (84 atoms, 4 k-points) and 3.2 min (126 atoms, 2 k-points) on 16 vCPUs (AMD EPYC).", "Together these used 41 vCPU-hours.", "These runs were for 7 cuts of its faces together."]}}